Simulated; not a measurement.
{"formula": "Zn2GeSe4", "space_group": "I-4", "property": "band gap", "method": {"name": "HSE06, without phonons or spin–orbit coupling, but for the values that name the coupling", "program": "dft", "known_error": "In our tests on 150 semiconductors to which it gave 1 to 4 eV, HSE06 missed the measured gap by 0.3 eV on average, and was up to about 1 eV too narrow in ionic ones."}, "notes": ["The change that spin–orbit coupling makes to the gap is from HSE06 made self-consistent with it.", "In our tests on 16 gaps under 4 eV, HSE06 with the coupling was 0.2 eV narrower than measured on average, and it can be 1 eV narrower in an ionic crystal."], "caution": "The crystal's structure or ground state is in some doubt; see the notes after the results.", "structure": {"cell": {"a": 5.485, "c": 11.12}, "sites": [["Zn", "2a", 0, 0, 0], ["Zn", "2c", 0, 0.5, 0.25], ["Ge", "2b", 0, 0, 0.5], ["Se", "8g", 0.2257, 0.2586, 0.631]], "relaxed_in": "r²SCAN", "starting_structure": "a calculated one from the Alexandria database"}, "values": {"band_gap_eV": 2.02, "gap_type": "direct", "valence_top_at": "Γ", "conduction_bottom_at": "Γ", "least_direct_gap_eV": 2.02, "band_gap_with_spin_orbit_eV": 1.88, "least_direct_gap_with_spin_orbit_eV": 1.88}, "ground_state": {"method": "r²SCAN", "program": "dft", "energy_above_hull_meV_per_atom": 16, "band_gap_eV": 1.49, "magnetic_order": "none"}, "notes_on_the_results": {"notes": ["The remaining notes are on the crystal's structure and ground state.", "Another structure of this formula, one from the Materials Project in space group I-42m, lies 6 meV per atom below the crystal."]}, "run_times": {"this_property": ["HSE06 single point with band energies (7 atoms, 5×5×5 k-mesh, bands at 5 k-points): 47 s on 16 vCPUs (AMD EPYC).", "r²SCAN+SOC single point with band energies (7 atoms, 32 k-points, with a search for the band edges over many further k-points): 13 s on 16 vCPUs (AMD EPYC).", "HSE06+SOC single point (7 atoms, 5×5×5 k-mesh): 2.5 min on 16 vCPUs (AMD EPYC).", "Together these used 57 vCPU-minutes."]}}